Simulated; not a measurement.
{"formula": "CaAl3", "space_group": "P6_3/mmc", "property": "Bader charges", "method": {"name": "r²SCAN, with Bader's analysis of the density", "program": "our DFT code", "known_error": "In our tests on over 100 crystals, our DFT code's and VASP's mean charges of an element differed by 0.01 e in the median, and by about 0.3 e at most, in perchlorates, where our DFT code's match a calculation with all the electrons."}, "notes": ["Sites are numbered by element in the order of the structure's list, and are given only where an element's atoms differ by 0.05 e or more.", "A Bader charge is not an oxidation state: in a salt it's usually smaller, and in an alloy it also counts how the atoms share the space.", "Our own script averages the atoms' charges, and gives any maximum of the density on a bond between two like atoms of a non-metal or metalloid to those atoms.", "Electrons between the atoms, as in an electride, count as an atom's unless the density has a maximum there."], "values": {"mean_charges_e": {"Ca": 1.29, "Al": -0.43}, "charges_of_unlike_sites_e": {"Ca1": 1.34, "Ca2": 1.26, "Al1": -0.46, "Al2": -0.45, "Al3": -0.54, "Al4": -0.4}, "mean_basin_volumes_Å3": {"Ca": 14.7, "Al": 22.2}}, "structure": {"cell": {"a": 5.607, "c": 17.908}, "sites": [["Ca", "2c", "1/3", "2/3", 0.25], ["Ca", "4f", "1/3", "2/3", 0.0372], ["Al", "2a", 0, 0, 0], ["Al", "2b", 0, 0, 0.25], ["Al", "2d", "1/3", "2/3", 0.75], ["Al", "12k", 0.1687, 0.3374, 0.6272]], "relaxed_in": "r²SCAN", "starting_structure": "a calculated one from the Alexandria database"}, "ground_state": {"method": "r²SCAN", "program": "our DFT code", "energy_above_hull_meV_per_atom": 12, "magnetic_order": "none"}, "run_times": {"this_property": ["Our DFT code, r²SCAN single point with Bader charges (24 atoms, 243 k-points): 11 s on 16 vCPUs (AMD EPYC)."]}}